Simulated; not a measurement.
{"formula": "Rb3HgGe2Br9", "space_group": "P-3m1", "property": "Bader charges", "method": {"name": "r²SCAN+rVV10, with Bader's analysis of the density", "program": "our DFT code", "known_error": "In our tests on over 100 crystals, our DFT code's and VASP's mean charges of an element differed by 0.01 e in the median, and by about 0.3 e at most, in perchlorates, where our DFT code's match a calculation with all the electrons."}, "notes": ["A Bader charge is not an oxidation state: in a salt it's usually smaller, and in an alloy it also counts how the atoms share the space.", "Our own script averages the atoms' charges, and gives any maximum of the density on a bond between two like atoms of a non-metal or metalloid to those atoms.", "The values leave out spin–orbit coupling."], "caution": "The crystal's structure or ground state is in some doubt; see the notes after the results.", "structure": {"cell": {"a": 7.743, "c": 9.484}, "sites": [["Rb", "1a", 0, 0, 0], ["Rb", "2d", "1/3", "2/3", 0.3354], ["Hg", "1b", 0, 0, 0.5], ["Ge", "2d", "1/3", "2/3", 0.835], ["Br", "3e", 0.5, 0, 0], ["Br", "6i", 0.1687, 0.8313, 0.6696]], "relaxed_in": "r²SCAN+rVV10", "starting_structure": "a calculated one from the Alexandria database"}, "values": {"mean_charges_e": {"Rb": 0.89, "Hg": 0.72, "Ge": 1.01, "Br": -0.6}, "mean_basin_volumes_Å3": {"Rb": 31.7, "Hg": 20.6, "Ge": 16.2, "Br": 38.3}}, "ground_state": {"method": "r²SCAN+rVV10", "program": "our DFT code", "energy_above_hull_meV_per_atom": 35, "magnetic_order": "none"}, "notes_on_the_results": {"notes": ["The remaining notes are on the crystal's structure and ground state.", "At its size, the gap in r²SCAN+rVV10 is typically 20 to 40% too narrow, by our tests, and can be under half the real one."]}, "run_times": {"this_property": ["Our DFT code, r²SCAN+rVV10 single point with Bader charges (15 atoms, 100 k-points): 18 s on 4 vCPUs (AMD EPYC)."]}}